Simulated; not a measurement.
{"title": "On amorphous HfF₄, one Hf atom takes 3 NMe₂ in exchange for the surface's halide", "sort": "ligand exchange", "process": "A model of a step in thermal atomic layer etching. Materials and reagents are varied systematically, so this pair needn't be a known or workable etch.", "surface": "amorphous HfF₄. The reacting atom is one of the top Hf atoms, chosen for its low coordination. It starts with 6 F as neighbours, of which 2 F are terminal.", "notation": "Each energy is that of its equation's right side less the left, so it's negative where energy is released. What isn't in square brackets is a gas. NMe₂ is dimethylamide.", "series": [{"series": "On fluorides and fluorinated surfaces, a metal atom takes 3 NMe₂ in exchange for the surface's halide", "what_changes": "the surface", "here": "amorphous HfF₄"}, {"series": "On surfaces of HfF₄, a metal atom takes 3 NMe₂ in exchange for the surface's halide", "what_changes": "the face or the site", "here": "amorphous HfF₄"}, {"series": "On amorphous HfF₄, one Hf atom takes 3 of an anionic ligand in exchange for the surface's halide", "what_changes": "the ligand", "here": "NMe₂"}, {"series": "On amorphous HfF₄, one Hf atom takes one NMe₂ after another", "what_changes": "their number", "here": 3}], "method": {"slab": "The slab is the lowest of 16 melts that were quenched within about 25 ps by the learned potential PET-MAD with D3(BJ). Both its sides were relaxed in r²SCAN+rVV10 before its lowest atoms were held. For this record DFT relaxed all but the 41 held atoms of the slab's 105 (Hf₂₁F₈₄), in a periodic cell of 11.80 by 11.80 Å at 90° (1.39 nm²) that is 30 Å high.", "dft": "Plane-wave PAW DFT in our DFT code, with a cutoff of 570 eV (around which the plane waves fade out), the Γ point alone, Gaussian smearing of 0.02 eV and a dipole correction. Each gas is one molecule in a box, at the same cutoff. Structures were converged on r²SCAN+rVV10's own forces, to 0.03 eV/Å unless a doubt says otherwise, by our optimiser, in which a learned potential only chooses the next point. Each energy is then a single point with a search for lower electronic states, magnetic ones included. The values in HSE06-D3(BJ), rev-vdW-DF2, RPBE and ωB97M-V are such single points on r²SCAN+rVV10's structures, and not those methods' own minima or saddles. RPBE has no dispersion term, so can put a state that dispersion binds, as it does a large adsorbed molecule, far too high.", "search": "Each changed surface was searched with the potential PET-MAD-S 1.6, learned from r²SCAN without spin, with D3(BJ) added, in 432 to 480 relaxations from random starts, short hot dynamics, ligands placed anew and hops of anions. Only forms in which every ligand is whole and bonded to the reacting atom, and no other metal atom has moved by over 1.6 Å, were counted. Those counts include a deeper search, from new starts and with more moves of anions, for the surface with 2 NMe₂ on its Hf atom and 2 F fewer, the surface with 3 NMe₂ on its Hf atom and 3 F fewer and the surface without its Hf atom and 4 F. More starts were then made from these states' forms and their relatives' (with other ligands, or more or fewer, on this slab or a like one), and most were first relaxed and ranked with a second learned potential. Such a start led DFT to the given form of [the surface with 2 NMe₂ on its Hf atom and 2 F fewer]. This record's counts and times leave out that ranking, and the starts that weren't kept. Molecules' shapes and spins were searched with the learned potential OrbMol-v2. DFT relaxed the lowest one or few of each, and its own lowest is given. A lower form may exist."}, "known_errors": ["This sort missed our check against the temperatures at which chlorosilanes and TiCl₄ begin to etch fluoride powders, which tests only an order. Over 17 cases, the energy of an atom's whole removal from one flat face in r²SCAN+rVV10 put 28 of 38 like pairs (74%) in the measured order, where the mark was 75% and chance gives 50%. Those cases rest on seven slabs, and no other ligand or sort of surface was tested.", "A search with twice the effort and another seed led DFT to a form of one of the changed surfaces over 0.1 eV lower in 11 of 46 repeated cases (by up to 1.33 eV). Those repeats were made without any deeper search. On halides, slabs with 1.5 to 2.1 times the atoms changed 12 cases' energies by 0.076 eV on average (2.1% of their mean size), and by at most 0.22. VASP, on the same structures and where it found the same total moments, changed 26 cases' energies by 0.035 eV on average (1.3% of their mean size), and by at most 0.18. A finer k-mesh changed 24 cases' energies by 0.007 eV on average (0.2% of their mean size), and by at most 0.08.", "With two or more ligands on the atom, one search alone can miss a far lower form. ", "Molecules and crystals passed our check of the changes between like cases, against measured or tabulated enthalpies, which include the vibrations that these energies lack. r²SCAN+rVV10's mean errors, with their shares of the enthalpies' mean size, were 0.17 eV (5%) for 19 sublimations of halides, 0.10 eV (9%) for 13 gaseous dimers and adducts, 0.31 eV (33%) for 9 gas reactions that each exchange two to four F for Cl (half of it from InF₃ alone) and 0.33 eV (35%) for 4 reactions that form gaseous acetylacetonates. In the first two groups its values mostly lie above the enthalpies. On r²SCAN+rVV10's structures the four shares were 4, 8, 50 and 52% in HSE06-D3(BJ); 11, 10, 39 and 46% in rev-vdW-DF2; 43, 42, 41 and 53% in RPBE; 4, 5, 35 and 24% in ωB97M-V.", "Energies are electronic ones, extrapolated to no smearing, with no zero-point, thermal or entropy terms and no spin–orbit coupling. They hold for this slab and coverage, and the slab's size wasn't varied for this case.", "These are differences between minima. No barrier was calculated, nor any decomposition of the ligands, and each gas is the one written molecule, though some would condense or form larger ones."], "doubts": ["An amorphous surface has many unlike sites, and this is one site of one small model."], "values": [{"quantity": "energy to take up the last ligand from its acid", "definition": "[the surface with 2 NMe₂ on its Hf atom and 2 F fewer] + HNMe₂ → [the surface with 3 NMe₂ on its Hf atom and 3 F fewer] + HF", "eV": {"r²SCAN+rVV10": 1.4, "HSE06-D3(BJ)": 1.4, "rev-vdW-DF2": 1.42, "RPBE": 2.29, "ωB97M-V": 1.41}, "agreement": "The 4 methods with dispersion agree on the sign, and span 0.02 eV, or 1% of r²SCAN+rVV10's value. RPBE, without dispersion, has the same sign as r²SCAN+rVV10."}, {"quantity": "energy for the atom to leave with its ligands", "definition": "[the surface with 3 NMe₂ on its Hf atom and 3 F fewer] → [the surface without its Hf atom and 4 F] + HfF(NMe₂)₃", "eV": {"r²SCAN+rVV10": 3.43, "HSE06-D3(BJ)": 3.04, "rev-vdW-DF2": 2.49, "ωB97M-V": 3.51}}, {"quantity": "energy for the atom to leave as its plain halide", "definition": "[the starting surface] → [the surface without its Hf atom and 4 F] + HfF₄", "eV": {"r²SCAN+rVV10": 3.0, "HSE06-D3(BJ)": 2.72, "rev-vdW-DF2": 2.23, "ωB97M-V": 3.05}}, {"quantity": "energy of the whole removal from this site", "definition": "[the starting surface] + 3 HNMe₂ → [the surface without its Hf atom and 4 F] + HfF(NMe₂)₃ + 3 HF", "eV": {"r²SCAN+rVV10": 6.44, "HSE06-D3(BJ)": 5.99, "rev-vdW-DF2": 5.53, "RPBE": 4.47, "ωB97M-V": 6.48}, "agreement": "The 4 methods with dispersion agree on the sign, and span 0.95 eV, or 15% of r²SCAN+rVV10's value. RPBE, without dispersion, has the same sign as r²SCAN+rVV10."}, {"quantity": "energy to take up the last ligand from another reagent", "definition": "[the surface with 2 NMe₂ on its Hf atom and 2 F fewer] + Ga(NMe₂)₃ → [the surface with 3 NMe₂ on its Hf atom and 3 F fewer] + GaF(NMe₂)₂", "eV": {"r²SCAN+rVV10": 0.66, "HSE06-D3(BJ)": 0.72, "rev-vdW-DF2": 0.72, "RPBE": 1.38}}, {"quantity": "energy of the whole removal from this site by that reagent", "definition": "[the starting surface] + 3 Ga(NMe₂)₃ → [the surface without its Hf atom and 4 F] + HfF(NMe₂)₃ + 3 GaF(NMe₂)₂", "eV": {"r²SCAN+rVV10": 4.24, "HSE06-D3(BJ)": 3.95, "rev-vdW-DF2": 3.45, "RPBE": 1.74, "ωB97M-V": 4.39}, "agreement": "The 4 methods with dispersion agree on the sign, and span 0.94 eV, or 22% of r²SCAN+rVV10's value. RPBE, without dispersion, has the same sign as r²SCAN+rVV10."}], "notes": ["In the search for the surface with 3 NMe₂ on its Hf atom and 3 F fewer, the learned potential met a form 0.46 eV below its own lowest, in which a ligand was no longer bonded to the reacting atom, and which DFT didn't calculate. That form was passed over, so the state may be metastable."], "states": {"about": "All of these are r²SCAN+rVV10's, unless a key names another method. An atom's number is its place in the cell, and a bonded neighbour is any atom within about 1.3 times the sum of the covalent radii. A slab's gap and edges are those of the whole thin slab at its k-points, surface states and underside included, so they aren't the material's own. Where a molecule has no bound empty level, its LUMO is a state of its box. The dipole is the whole cell's, and is positive where its positive end is on top. Numbers differ from state to state. Positions are those of the reacting atom, its ligands and their bonded neighbours, or of the atoms around a vacancy, with the vacuum along +z.", "each": [{"state": "the starting surface", "formula": "Hf₂₁F₈₄", "bonded_neighbours_Å": {"Hf101": "F58 1.88, F29 1.88, F81 2.06, F43 2.08, F40 2.08, F64 2.14"}, "bonds_that_tie_it_to_the_surface_Å": {"Hf101": [2.06, 2.08, 2.08, 2.14]}, "bader_charges_e": {"Hf101": 2.89}, "gap_eV": {"r²SCAN+rVV10": 6.51, "HSE06-D3(BJ)": 8.09}, "band_edges_from_the_vacuum_eV": {"r²SCAN+rVV10": {"highest_filled": -10.42, "lowest_empty": -3.9}, "HSE06-D3(BJ)": {"highest_filled": -11.54, "lowest_empty": -3.45}}, "dipole_e_Å": 0.31, "positions_Å": "F29 11.54 6.23 16.30; F40 10.16 8.56 15.70; F43 10.86 7.35 13.63; F58 8.60 5.91 16.45; F64 8.46 6.97 13.86; F81 10.44 4.86 14.20; Hf101 9.96 6.53 15.32"}, {"state": "the surface with 2 NMe₂ on its Hf atom and 2 F fewer", "formula": "Hf₂₁C₄H₁₂N₂F₈₂", "other_starts_relaxed_by_dft_lie_higher_by_eV": [0.33, 0.35, 0.35, 0.4], "bonded_neighbours_Å": {"Hf99": "F29 1.90, F79 2.13, F42 2.15, F62 2.15, N113 1.99, N104 2.26"}, "bonds_that_tie_it_to_the_surface_Å": {"Hf99": [2.13, 2.15, 2.15]}, "ligands'_bonds_to_metal_atoms_Å": ["NMe₂: N104–Hf88 2.23, N104–Hf99 2.26", "NMe₂: N113–Hf99 1.99"], "rise_from_its_starting_place_Å": 0.07, "bader_charges_e": {"Hf99": 2.7, "N104": -1.29, "N113": -1.27, "sum over the ligands": -1.01}, "gap_eV": {"r²SCAN+rVV10": 3.24, "HSE06-D3(BJ)": 4.33}, "dipole_e_Å": 1.04}, {"state": "the surface with 3 NMe₂ on its Hf atom and 3 F fewer", "formula": "Hf₂₁C₆H₁₈N₃F₈₁", "other_starts_relaxed_by_dft_lie_higher_by_eV": [0.1, 0.1, 0.1], "bonded_neighbours_Å": {"Hf98": "N103 1.98, N121 2.00, N112 2.30, F42 2.20, F62 2.22, F29 2.24, C104 2.62"}, "bonds_that_tie_it_to_the_surface_Å": {"Hf98": [2.2, 2.22, 2.24]}, "ligands'_bonds_to_metal_atoms_Å": ["NMe₂: N103–Hf98 1.98, C104–Hf98 2.62", "NMe₂: N112–Hf87 2.23, N112–Hf98 2.30", "NMe₂: N121–Hf98 2.00"], "rise_from_its_starting_place_Å": 0.23, "bader_charges_e": {"Hf98": 2.55, "N103": -1.24, "N112": -1.27, "N121": -1.25, "sum over the ligands": -1.49}, "gap_eV": {"r²SCAN+rVV10": 3.06, "HSE06-D3(BJ)": 4.12}, "band_edges_from_the_vacuum_eV": {"r²SCAN+rVV10": {"highest_filled": -5.64, "lowest_empty": -2.58}, "HSE06-D3(BJ)": {"highest_filled": -6.25, "lowest_empty": -2.13}}, "dipole_e_Å": 1.22, "positions_Å": "F29 10.43 5.00 14.13; F42 11.01 7.67 14.03; F62 8.53 7.03 13.77; Hf87 11.46 9.94 14.89; Hf98 9.80 6.62 15.54; N103 8.26 6.32 16.76; C104 8.03 4.91 16.46; C105 7.38 6.75 17.82; H106 8.66 4.54 15.63; H107 7.00 4.73 16.15; H108 8.27 4.27 17.32; H109 7.60 7.77 18.13; H110 7.50 6.10 18.70; H111 6.34 6.71 17.51; N112 10.17 8.77 16.28; C113 10.76 8.70 17.65; C114 8.92 9.55 16.40; H115 10.13 8.08 18.30; H116 10.82 9.70 18.09; H117 11.75 8.27 17.62; H118 9.12 10.63 16.50; H119 8.36 9.26 17.29; H120 8.29 9.39 15.53; N121 11.14 5.80 16.80; C122 12.47 5.48 16.34; C123 10.97 5.39 18.18; H124 12.60 5.77 15.29; H125 12.66 4.41 16.41; H126 13.24 6.00 16.93; H127 11.68 5.91 18.83; H128 11.17 4.31 18.29; H129 9.96 5.60 18.53"}, {"state": "HNMe₂", "formula": "C₂H₇N", "bonded_neighbours_Å": {"H1": "N2 1.01"}, "bader_charges_e": {"H1": 0.34, "N2": -1.03}}, {"state": "HF", "formula": "HF", "bonded_neighbours_Å": {"H1": "F2 0.92"}, "bader_charges_e": {"H1": 0.72, "F2": -0.72}}, {"state": "the surface without its Hf atom and 4 F", "formula": "Hf₂₀F₈₀", "other_starts_relaxed_by_dft_lie_higher_by_eV": [0.06, 0.06, 0.12, 0.28], "bonded_neighbours_Å": {"F39": "Hf86 2.06, Hf93 2.19", "F60": "Hf91 1.89", "Hf86": "F40 1.87, F39 2.06, F75 2.07, F38 2.09, F29 2.10, F41 2.11, F4 2.19", "Hf85": "F17 2.03, F23 2.03, F69 2.04, F49 2.05, F10 2.07, F77 2.08, F63 2.14", "Hf91": "F60 1.89, F30 1.95, F72 2.06, F28 2.10, F66 2.12, F59 2.15, F26 2.18", "F54": "Hf88 1.89", "F77": "Hf85 2.08, Hf99 2.17", "Hf88": "F34 1.89, F54 1.89, F79 2.11, F19 2.13, F64 2.19, F72 2.19, F8 2.30"}, "gap_eV": {"r²SCAN+rVV10": 6.17, "HSE06-D3(BJ)": 7.77}, "dipole_e_Å": 0.2, "positions_Å": "F39 10.83 -3.71 14.05; F54 17.35 -6.09 15.37; F60 8.37 -4.95 13.74; F77 12.93 -8.37 13.70; Hf85 11.38 -7.84 12.42; Hf86 11.46 -1.85 14.67; Hf88 15.67 -5.58 14.66; Hf91 7.07 -4.49 12.45"}, {"state": "HfF(NMe₂)₃", "formula": "HfC₆H₁₈N₃F", "bonded_neighbours_Å": {"Hf1": "F2 1.93, N3 2.02, N21 2.02, N12 2.02"}, "bader_charges_e": {"Hf1": 2.47, "F2": -0.75, "N3": -1.27, "N12": -1.27, "N21": -1.27}, "homo_lumo_gap_eV": {"r²SCAN+rVV10": 4.82, "HSE06-D3(BJ)": 5.19}, "positions_Å": "Hf1 9.90 9.03 9.79; F2 10.90 7.63 8.92; N3 8.02 8.43 10.21; C4 7.94 7.15 10.89; C5 6.72 8.98 9.92; H6 7.41 6.40 10.29; H7 7.43 7.22 11.86; H8 8.95 6.75 11.08; H9 6.13 9.15 10.84; H10 6.13 8.31 9.28; H11 6.82 9.94 9.41; N12 10.77 9.58 11.52; C13 12.20 9.84 11.42; C14 10.29 9.68 12.88; H15 12.54 9.74 10.38; H16 12.79 9.15 12.03; H17 12.44 10.87 11.74; H18 9.22 9.46 12.92; H19 10.81 8.98 13.55; H20 10.44 10.69 13.29; N21 9.77 10.67 8.62; C22 10.09 12.06 8.83; C23 9.35 10.40 7.26; H24 9.22 12.71 8.65; H25 10.90 12.40 8.16; H26 10.42 12.22 9.86; H27 10.12 10.66 6.53; H28 8.43 10.95 7.00; H29 9.13 9.33 7.12"}, {"state": "HfF₄", "formula": "HfF₄", "bonded_neighbours_Å": {"Hf1": "F5 1.89, F2 1.89, F4 1.89, F3 1.89"}, "bader_charges_e": {"Hf1": 2.78, "F5": -0.69}}, {"state": "Ga(NMe₂)₃", "formula": "GaC₆H₁₈N₃", "bonded_neighbours_Å": {"Ga1": "N11 1.81, N20 1.81, N2 1.81"}, "bader_charges_e": {"Ga1": 1.65, "N20": -1.27}}, {"state": "GaF(NMe₂)₂", "formula": "GaC₄H₁₂N₂F", "bonded_neighbours_Å": {"Ga1": "F2 1.76, N3 1.79, N12 1.79"}, "bader_charges_e": {"Ga1": 1.75, "F2": -0.75, "N12": -1.28}}]}, "run_times": ["r²SCAN+rVV10 relaxation in our DFT code, with the learned potential PET-MAD choosing the steps, 20 runs (100 to 129 atoms): 50 to 298 s each on 16 vCPUs (AMD EPYC, AMD EPYC 9755, Intel Xeon).", "r²SCAN+rVV10 single point in our DFT code, with a search for lower electronic states, 20 runs (100 to 129 atoms): 89 to 973 s each on 16 vCPUs (AMD EPYC, AMD EPYC 9755, Intel Xeon).", "search for low forms with the learned potential PET-MAD and D3(BJ), 9 runs (100 to 129 atoms): 999 to 4,365 s each on 16 vCPUs (AMD EPYC, Intel Xeon).", "search for low forms with the learned potential PET-MAD and D3(BJ) (105 atoms): 1,984 s on 32 vCPUs (AMD EPYC).", "rev-vdW-DF2 single point in our DFT code, with a search for lower electronic states, 5 runs (100 to 129 atoms): 50 to 163 s each on 16 vCPUs (AMD EPYC, AMD EPYC 9755).", "RPBE single point in our DFT code, with a search for lower electronic states, 5 runs (100 to 129 atoms): 32 to 113 s each on 16 vCPUs (AMD EPYC, AMD EPYC 9755, Intel Xeon).", "HSE06-D3(BJ) single point in our DFT code, with a search for lower electronic states (105 atoms): 20 s on one H200.", "ωB97M-V single point in our DFT code, with a search for lower electronic states (105 atoms): 47 s on one H200.", "HSE06-D3(BJ) single point in our DFT code, with a search for lower electronic states, 2 runs (121 to 129 atoms): 23 to 27 s each on one H100.", "ωB97M-V single point in our DFT code, with a search for lower electronic states, 2 runs (121 to 129 atoms): 51 to 62 s each on one H100.", "search for a molecule's low forms with the learned potential OrbMol-v2, 6 runs (2 to 29 atoms): 16 to 224 s each on 8 vCPUs (AMD EPYC, Intel Xeon).", "r²SCAN+rVV10 relaxation of a molecule in our DFT code, with the learned potential OrbMol-v2 choosing the steps, 6 runs (2 to 29 atoms): 12 to 104 s each on 16 vCPUs (AMD EPYC).", "r²SCAN+rVV10 single point of a molecule in our DFT code, with a search for lower electronic states, 3 runs (2 to 10 atoms): 32 to 57 s each on 8 vCPUs (AMD EPYC).", "rev-vdW-DF2 single point of a molecule in our DFT code, with a search for lower electronic states, 3 runs (2 to 10 atoms): 18 to 26 s each on 8 vCPUs (AMD EPYC).", "RPBE single point of a molecule in our DFT code, with a search for lower electronic states, 3 runs (2 to 10 atoms): 9 to 13 s each on 8 vCPUs (AMD EPYC).", "HSE06-D3(BJ) single point of a molecule in our DFT code, with a search for lower electronic states, 2 runs (2 to 10 atoms): 19 to 29 s each on 8 vCPUs (AMD EPYC).", "ωB97M-V single point of a molecule in our DFT code, with a search for lower electronic states, 2 runs (2 to 10 atoms): 66 to 83 s each on 8 vCPUs (AMD EPYC).", "HSE06-D3(BJ) single point in our DFT code, with a search for lower electronic states, 2 runs (100 atoms): 699 to 877 s each on 16 vCPUs (Intel Xeon).", "ωB97M-V single point in our DFT code, with a search for lower electronic states, 2 runs (100 atoms): 3,264 to 3,282 s each on 16 vCPUs (Intel Xeon).", "r²SCAN+rVV10 single point of a molecule in our DFT code, with a search for lower electronic states, 3 runs (20 to 29 atoms): 36 to 203 s each on 16 vCPUs (AMD EPYC, Intel Xeon).", "rev-vdW-DF2 single point of a molecule in our DFT code, with a search for lower electronic states, 3 runs (20 to 29 atoms): 24 to 49 s each on 16 vCPUs (AMD EPYC).", "RPBE single point of a molecule in our DFT code, with a search for lower electronic states, 3 runs (20 to 29 atoms): 15 to 23 s each on 16 vCPUs (AMD EPYC).", "HSE06-D3(BJ) single point of a molecule in our DFT code, with a search for lower electronic states, 4 runs (5 to 29 atoms): 11 to 19 s each on one H200.", "ωB97M-V single point of a molecule in our DFT code, with a search for lower electronic states, 3 runs (20 to 29 atoms): 17 to 29 s each on one H200.", "ωB97M-V single point of a molecule in our DFT code, with a search for lower electronic states (5 atoms): 17 s on one H100."]}